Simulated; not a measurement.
{"formula": "MgIBr", "space_group": "C2/m", "property": "refractive index and optical absorption", "method": {"name": "r²SCAN+rVV10 by independent particles, moved to HSE06's gap, without excitons, local fields, phonons or spin–orbit coupling", "program": "dft", "known_error": "In our tests on 54 crystals with direct gaps over 1.2 eV, it missed the refractive index measured below the gap by 3% on average, while Abbe numbers were about a quarter too high, and absorption near the edge was often only half the measured."}, "notes": ["Local fields would lower the index and the absorption most for light polarised perpendicular to its layers. In our tests on four layered semiconductors, that index less the one within the layers was 0.2 to 0.6 too high, so a large birefringence may be half the real one, and a small one many times too small or of the wrong sign. If p, d or f levels of I form a band edge, spin–orbit coupling mixes them, which can shrink the spread between polarisations.", "The onsets rest on HSE06's gap, which is too narrow in such halides, and leave out excitons, which lower a real edge and so take back part of that error. In our tests on five, that gap lay from 1.5 eV under the measured edge of absorption to 0.3 above it.", "The remaining notes are on the crystal's structure and ground state.", "The gap of a halide in r²SCAN+rVV10 is typically 25 to 35% too narrow, by our tests.", "With spin–orbit coupling a gap in r²SCAN+rVV10 is usually too narrow, so it needn't be nearer the real one than the gap without."], "caution": "Some of these results are doubtful; see the notes after them.", "structure": {"cell": {"a": 14.616, "b": 4.017, "c": 6.878, "beta": 114.5}, "sites": [["Mg", "4i", 0.2498, 0, 0.2416], ["I", "4i", 0.3792, 0, 0.6953], ["Br", "4i", 0.1413, 0, 0.819]], "relaxed_in": "r²SCAN+rVV10", "starting_structure": "a calculated one from the Alexandria database"}, "values": {"refractive_index_at_long_wavelengths": 1.96, "electronic_permittivity": 3.84, "refractive_index_at_589_nm": 2.01, "refractive_index_at_589_nm_by_polarisation": {"at 10° from a": 1.99, "at 14° from c": 2.01, "along b": 2.03}, "birefringence_at_long_wavelengths": 0.032, "birefringence_at_589_nm": 0.037, "abbe_number": 28, "onset_of_direct_absorption_at_1_per_μm_eV": 4.91, "onset_above_band_gap_eV": 0.21, "onset_of_direct_absorption_at_10_per_μm_eV": 5.57, "direct_absorption_at_589_nm_per_μm": 0, "efficiency_of_an_ideal_solar_cell_0.5_μm_thick_by_direct_absorption_percent": 0.0}, "ground_state": {"method": "r²SCAN+rVV10", "program": "dft", "energy_above_hull_meV_per_atom": 10, "magnetic_order": "none"}, "notes_on_the_results": {"notes": ["Every transition is moved up by 0.33 eV, which makes the least direct gap 4.73 eV, as in HSE06. The band gap in HSE06 is 4.70 eV, and without phonons nothing is absorbed between the two.", "The transition across r²SCAN+rVV10's least direct gap, at Γ, is allowed: its Kane energy 2|p|²/m is 2.77 eV, as a mean over polarisations.", "Some polarisation reaches 1 per μm at 4.76 eV, and at 5.16 eV all of them do, a spread of 0.40 eV. The first polarisation lies along b and the last at 18° from c, 90° apart.", "Up to 12 eV, the mean ε₂, smoothed by 0.1 eV, has peaks of 8.1 at 7.3 eV and 7.8 at 8.9 eV.", "Spin–orbit coupling, which is left out, narrows the least direct gap by 0.28 eV, and may move the onsets by as much.", "The remaining notes are on the crystal's structure and ground state.", "Learned potentials relaxed some other structures of this formula and put them higher, and DFT didn't calculate them, so one may still be lower."]}, "run_times": {"this_property": ["HSE06 single point with band energies (6 atoms, 36 k-points, bands at 3 k-points): 11 s on 16 vCPUs (Intel Xeon).", "r²SCAN+rVV10 single point with independent-particle optics (6 atoms, 96 k-points, 48-point k-mesh for the optics, 67 bands, k·p interpolation between the k-points): 38 s on 4 vCPUs (Intel Xeon).", "r²SCAN+rVV10 single point with independent-particle optics (6 atoms, 96 k-points, 1 k-point for the optics, 17 empty bands): 20 s on 4 vCPUs (Intel Xeon).", "Together these used 6.8 vCPU-minutes."]}}